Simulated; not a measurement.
{"formula": "ZrTi3Ir4", "space_group": "P4/mmm", "property": "Mössbauer parameters", "of": {"nucleus": "193Ir"}, "method": {"name": "r²SCAN", "program": "dft", "known_error": "These runs use the DFT code's usual PAW data, as the ground state did."}, "notes": ["The hyperfine field rests on the calculated magnetic order, leaves out its orbital and dipolar parts, which can be as large, and isn't given as a value. It has hardly been tested at this nucleus, and may be several times off.", "Spin–orbit coupling is left out, which can move the gradients at and beside Ir. In our tests it moved some heavy elements' by next to nothing, and Bi's in Bi₂Se₃ by over half.", "The gradients are those of the magnetic state, whose order, uneven filling of the orbitals or slight distortion can give a site a gradient or an asymmetry that the structure's symmetry forbids.", "The remaining notes are on the crystal's structure and ground state.", "r²SCAN can give a metal moments that are too large, or that the real one lacks, and can choose the wrong order."], "values": {"sites": {"Ir": {"isomer_shift_mm_per_s": 1.24, "quadrupole_splitting_mm_per_s": 0.14, "contact_hyperfine_field_T": null}}}, "structure": {"cell": {"a": 4.2, "c": 7.087}, "sites": [["Zr", "1a", 0, 0, 0], ["Ti", "1b", 0, 0, 0.5], ["Ti", "1c", 0.5, 0.5, 0], ["Ti", "1d", 0.5, 0.5, 0.5], ["Ir", "4i", 0, 0.5, 0.2756]], "relaxed_in": "r²SCAN", "starting_structure": "a calculated one from the Alexandria database"}, "ground_state": {"method": "r²SCAN", "program": "dft", "energy_above_hull_meV_per_atom": 42, "magnetic_order": "antiferromagnetic"}, "notes_on_the_results": {"notes": ["The parameters are for atoms at rest. Velocities are for the γ ray of 73 keV. The splitting has the sign of eQVzz, for the ground level's tabulated quadrupole moment Q of +751 mb (Stone, IAEA, INDC(NDS)-0833, 2021).", "At Ir, a coarser mesh of k-points changes the quadrupole splitting by 0.05 mm/s.", "So its gradient, in 10²¹ V/m², isn't given as a value: Vzz = +0.90 to +0.94 at right angles to c and η = 0.06 to 0.41.", "At Ir the calculation gives a contact hyperfine field of size 0.0 to 7.6 T.", "By Löwdin's projections in the DFT code, Ir's d orbitals hold 7.99 electrons, and dxy + dx²−y² − (dxz + dyz)/2 − dz² is +0.04, with z along the axis of Vzz. These counts move charge from anions to cations, so they compare only between sites with like neighbours, and to about 0.03 electron. A positive imbalance makes Vzz more positive, but uneven p orbitals, which aren't counted, often outweigh it.", "The isomer shift is against Ir metal, from the density at the nucleus by a straight line that is fitted to the measured shifts of 7 sites. So few sites make the known error itself unsure, and five of them are complex ions, which we calculated in salts of our own choice."]}, "run_times": {"this_property": ["r²SCAN single point with electric field gradients (16 atoms, 792 k-points, spin-polarised): 3.0 min on 16 vCPUs (Intel Xeon).", "r²SCAN single point with electric field gradients on a coarser k-mesh as a check (16 atoms, 360 k-points, spin-polarised): 68 s on 16 vCPUs (Intel Xeon).", "r²SCAN single point (16 atoms, 360 k-points, spin-polarised): 50 s on 16 vCPUs (AMD EPYC).", "Together these used 80 vCPU-minutes."]}}